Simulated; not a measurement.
{"formula": "Mo2CrSi6", "space_group": "C222", "property": "effective masses", "method": {"name": "r²SCAN without spin–orbit coupling or phonons, as the bare bands' conductivity masses, averaged over each edge's carriers at 300 K", "program": "The DFT code and BoltzTraP2 26.3.1", "known_error": "We have no test on the edges of a gap that may lie between d levels, whose masses depend strongly on the functional."}, "notes": ["A carrier's mass is the harmonic mean over directions.", "The distance to the next band is the least at one k-point, among the states within 0.1 eV of the edge.", "Coordinates of k are in the reciprocal axes of the conventional cell.", "The remaining notes are on the crystal's structure and ground state.", "r²SCAN puts the magnetic metals Cr, Fe and Co too low in energy beside many of their compounds, so one that has been made can seem unstable, most of all where that element is among its competing phases.", "In an intermetallic compound, boride, carbide or silicide of a transition metal, the gap in r²SCAN can be too wide as well as too narrow."], "caution": "Some of these results are doubtful; see the notes after them.", "values": {"electron_mass_mₑ": 0.63, "electron_masses_by_direction_mₑ": {"along a": 0.53, "along b": 0.54, "along c": 0.92}, "electron_density_of_states_mass_mₑ": 0.97, "effective_density_of_conduction_states_at_300_K_per_cm3": 2.4e+19, "conduction_bottom_at": "zone-boundary point k = (0, 1, 0)", "distance_to_the_next_conduction_band_eV": 0.32, "hole_mass_mₑ": 0.47, "hole_masses_by_direction_mₑ": {"along b": 0.45, "along c": 0.45, "along a": 0.53}, "hole_density_of_states_mass_mₑ": 0.45, "effective_density_of_valence_states_at_300_K_per_cm3": 7.5e+18, "valence_top_at": "zone-boundary point k = (0, 1, 0.5)", "distance_to_the_next_valence_band_eV": 1.01}, "structure": {"cell": {"a": 4.505, "b": 7.878, "c": 6.486}, "sites": [["Mo", "4k", 0.25, 0.25, 0.6684], ["Cr", "2a", 0, 0, 0], ["Si", "4g", 0, 0.3383, 0], ["Si", "8l", 0.2497, 0.0807, 0.3275]], "relaxed_in": "r²SCAN", "starting_structure": "a calculated one from the Alexandria database"}, "ground_state": {"method": "r²SCAN", "program": "dft", "energy_above_hull_meV_per_atom": 49, "magnetic_order": "none"}, "notes_on_the_results": {"notes": ["The gap of these bands, 0.22 eV, is well under HSE06's with spin–orbit coupling, 0.57, but HSE06 can overstate the gaps of such compounds, so either may be the nearer."]}, "run_times": {"this_property": ["r²SCAN single point with band energies, 2 runs (9 atoms, 192 k-points): 15 s (bands at 90 k-points) and 16 s (bands at 45 k-points) on 4 vCPUs (AMD EPYC).", "r²SCAN single point with band energies, 4 runs (9 atoms, 192 k-points): from 8 s (bands at 320 k-points) to 10 s (bands at 288 k-points) on 16 vCPUs (AMD EPYC), summing to 36 s.", "BoltzTraP2, band interpolation and Boltzmann transport (9 atoms, 3 bands, 637 irreducible k-points): 36 s on 4 vCPUs (AMD EPYC).", "Together these used 14 vCPU-minutes."]}}